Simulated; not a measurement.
{"material": "amorphous In₄₀Al₂₆Sn₂₁Zn₁₃ oxide", "family": "amorphous oxide semiconductors", "design": {"base": "In", "second": "Zn", "second_percent": 13, "third": "Al", "third_percent": 26, "fourth": "Sn", "fourth_percent": 21}, "nominal_atomic_percent": {"Al": 10.24, "In": 15.75, "O": 60.63, "Sn": 8.27, "Zn": 5.12}, "method": "One cell of this glass, which learned potentials quenched from the melt and DFT then relaxed. One cell's values scatter about the glass's. Springs kept the hot anions from pairing. So fast a quench leaves more disorder than a real glass has, and the composition may really crystallise or unmix. VASP then calculated the cells in r²SCAN+rVV10 at one k-point, without spin. A cell counts as relaxed if no force is over 0.15 eV/Å. A learned potential proposes how the ions follow a strain or a field, and directions in which it slides are pinned. That can leave one cell's modulus a fifth too high. The moduli are Voigt's averages, an upper bound. Neighbours are counted within 1.32 times the cation's usual distance to its three nearest anions, and their means are over the cations. The mean bond length averages each kind of bond's median. The formation energy is from the elements' crystals and molecules, whose runs had their own cutoff and k-meshes, with no correction. The electrons' responses are plain r²SCAN's. ε∞ is from our DFT code, by perturbation theory on a 3×3×3 mesh, with the cells as VASP had relaxed them. The ions' part of κ is VASP's, with Born charges from a finite field at one k-point. The spectrum is VASP's, of independent electrons on a 3×3×3 mesh, with the empty bands raised by HSE06's shift. Tauc's line is fitted where α is 30,000 to 200,000 per cm, and no gap is given where it ends well below the cells' lowest transitions. The index is at 633 nm, from our DFT code's ε∞, with that spectrum's dispersion.", "check_against_measurements": {"summary": "Against measurements on dense films and bulk glasses of oxides and oxynitrides, this method's mean error, and its root-mean-square error in a change, were: density 1% low and 5% (45 cases); Young's modulus 18% low and 21% (29 cases); index 1% high and 3% (34 cases); dielectric constant κ 3% low and 37% (76 cases); Tauc gap 13% low and 23% (31 cases, and 1 with no value). Over amorphous materials of all sorts, they were 1% high and 2% for 50 bond lengths, and 1% high and 13% for 53 coordination numbers. No formation energy or thermal conductivity was compared. Those cases had ε∞ from VASP's finite field at one k-point, so the index and κ with our DFT code's ε∞ haven't been compared with measurements.", "properties": {"density": {"bar": "met", "least_change_taken_as_resolved": "12%"}, "Young's modulus": {"bar": "missed, with an error in a change of 21% (23% among films), against a bar of 11% and 64% for predicting no change", "least_change_taken_as_resolved": "26%"}, "refractive index": {"bar": "missed, with an error in a change of 4.1% among films, against a bar of 3.5% and 19% for predicting no change", "least_change_taken_as_resolved": "7%"}, "dielectric constant κ": {"bar": "missed, with an error in a change of 37% (45% among films), against a bar of 15% and 90% for predicting no change", "least_change_taken_as_resolved": "57%"}, "mean bond length": {"bar": "missed, with an error in a change of 2.7% among films, against a bar of 2% and 22% for predicting no change", "least_change_taken_as_resolved": "4%"}, "mean coordination number": {"bar": "missed, with an error in a change of 13% (15% among films), against a bar of 10% and 69% for predicting no change", "least_change_taken_as_resolved": "17%"}}}, "atoms_in_the_cell": {"Al": 10, "In": 16, "O": 60, "Sn": 8, "Zn": 5}, "density_g_per_cm3": 5.85, "youngs_modulus_gpa": 126.434, "mean_coordination": 5.128, "mean_bond_length_angstrom": 2.044, "formation_energy_ev_per_atom": -2.112, "static_dielectric_constant": 13.384, "refractive_index": 2.028, "bulk_modulus_gpa": 116.086, "shear_modulus_gpa": 47.947, "electronic_dielectric_constant": 3.944, "hse06_gap_between_levels_at_gamma_ev": 2.662, "failures": [], "structure_from_the_learned_potential": {"cubic_cell_side_angstrom": 10.739, "positions_angstrom": {"Al": [[6.57, 2.677, 6.837], [8.838, 8.991, 1.295], [2.765, 2.116, 0.832], [6.628, 9.958, 2.861], [6.461, 6.0, 7.909], [7.515, 6.823, 5.169], [9.261, 1.458, 7.839], [0.999, 4.103, 5.669], [8.562, 4.216, 4.569], [6.103, 6.124, 3.187]], "In": [[0.242, 3.488, 2.371], [3.151, 0.648, 8.679], [3.7, 2.458, 6.02], [0.786, 8.896, 8.273], [5.748, 0.51, 10.729], [2.655, 9.246, 5.578], [2.966, 6.167, 6.71], [8.373, 3.516, 9.882], [4.556, 8.359, 8.453], [0.96, 1.088, 5.453], [8.493, 1.418, 4.547], [2.743, 5.902, 10.739], [10.686, 0.839, 10.409], [9.694, 6.056, 7.0], [1.153, 3.791, 8.737], [3.404, 4.196, 3.298]], "O": [[1.604, 0.85, 1.14], [4.905, 6.557, 7.443], [9.396, 5.164, 8.923], [2.216, 3.468, 1.746], [10.315, 0.263, 3.812], [7.77, 2.384, 8.092], [4.496, 9.144, 6.483], [4.424, 7.207, 10.381], [5.451, 4.534, 2.954], [6.398, 4.695, 9.11], [2.309, 8.638, 1.857], [1.644, 2.873, 6.864], [7.002, 7.188, 9.197], [7.672, 9.634, 0.086], [0.973, 2.907, 4.298], [10.219, 10.046, 1.056], [3.989, 2.341, 4.043], [4.206, 9.928, 9.82], [9.798, 1.535, 6.207], [4.687, 4.509, 0.263], [5.017, 1.686, 9.062], [0.825, 4.882, 10.568], [9.022, 7.607, 5.584], [2.331, 10.625, 3.926], [7.476, 3.136, 5.399], [2.319, 7.32, 4.829], [5.965, 7.185, 4.565], [9.023, 3.153, 3.248], [0.114, 8.456, 3.276], [8.148, 8.996, 2.927], [6.957, 2.268, 0.328], [7.337, 0.857, 2.88], [1.296, 7.485, 9.966], [2.735, 4.656, 5.253], [3.062, 4.936, 8.764], [7.572, 5.796, 6.606], [0.078, 5.631, 2.622], [6.301, 7.034, 1.737], [7.844, 4.931, 0.698], [5.427, 10.115, 4.122], [9.7, 7.819, 8.507], [5.693, 1.28, 6.286], [7.884, 5.683, 3.79], [2.63, 2.468, 9.816], [10.0, 4.659, 5.45], [0.469, 9.604, 6.106], [9.289, 10.64, 8.709], [1.284, 10.662, 9.108], [8.033, 10.255, 5.476], [2.518, 8.09, 7.531], [5.405, 9.918, 1.582], [9.866, 2.487, 0.79], [6.548, 9.516, 7.911], [10.263, 2.415, 8.958], [4.386, 1.68, 1.348], [9.265, 7.355, 0.765], [2.994, 6.007, 2.145], [5.066, 3.64, 7.129], [0.953, 5.415, 7.143], [2.792, 0.566, 6.578]], "Sn": [[1.029, 10.148, 2.409], [8.088, 9.019, 8.988], [9.67, 9.262, 4.718], [1.549, 7.047, 3.011], [6.083, 10.134, 6.006], [6.196, 6.05, 0.06], [4.565, 3.639, 9.144], [10.367, 6.454, 10.122]], "Zn": [[8.292, 1.989, 1.732], [4.018, 8.752, 0.879], [5.681, 3.233, 1.543], [8.916, 5.907, 2.069], [4.184, 0.638, 3.216]]}}, "structure_relaxed_by_dft": {"cubic_cell_side_angstrom": 10.723, "positions_angstrom": {"Al": [[6.568, 2.679, 6.821], [8.799, 8.997, 1.294], [2.763, 2.115, 0.823], [6.593, 9.935, 2.87], [6.461, 5.98, 7.92], [7.502, 6.814, 5.189], [9.251, 1.445, 7.816], [1.005, 4.107, 5.634], [8.561, 4.21, 4.546], [6.099, 6.135, 3.197]], "In": [[0.242, 3.506, 2.32], [3.163, 0.628, 8.659], [3.709, 2.445, 6.0], [0.786, 8.863, 8.279], [5.76, 0.494, 10.722], [2.642, 9.244, 5.582], [2.969, 6.15, 6.71], [8.362, 3.502, 9.874], [4.551, 8.329, 8.464], [0.953, 1.107, 5.417], [8.457, 1.414, 4.529], [2.735, 5.872, 0.014], [10.679, 0.841, 10.379], [9.694, 6.05, 6.996], [1.152, 3.778, 8.71], [3.405, 4.198, 3.285]], "O": [[1.58, 0.877, 1.152], [4.911, 6.542, 7.438], [9.384, 5.133, 8.905], [2.23, 3.487, 1.716], [10.282, 0.273, 3.794], [7.763, 2.373, 8.076], [4.459, 9.172, 6.526], [4.42, 7.184, 10.383], [5.455, 4.541, 2.955], [6.395, 4.67, 9.107], [2.288, 8.642, 1.847], [1.636, 2.866, 6.821], [7.005, 7.162, 9.209], [7.636, 9.652, 0.08], [0.982, 2.924, 4.248], [10.186, 10.044, 1.046], [4.0, 2.344, 4.021], [4.217, 9.906, 9.814], [9.775, 1.541, 6.179], [4.679, 4.495, 0.277], [5.02, 1.673, 9.053], [0.814, 4.844, 10.564], [9.01, 7.6, 5.591], [2.309, 10.626, 3.917], [7.467, 3.146, 5.386], [2.3, 7.328, 4.827], [5.965, 7.21, 4.568], [9.014, 3.149, 3.225], [0.089, 8.444, 3.26], [8.12, 8.991, 2.927], [6.947, 2.265, 0.327], [7.292, 0.859, 2.867], [1.281, 7.454, 9.993], [2.734, 4.669, 5.226], [3.06, 4.917, 8.754], [7.57, 5.785, 6.617], [0.076, 5.652, 2.574], [6.338, 7.033, 1.746], [7.856, 4.933, 0.694], [5.39, 10.087, 4.128], [9.688, 7.791, 8.502], [5.698, 1.275, 6.274], [7.868, 5.684, 3.801], [2.625, 2.45, 9.789], [9.996, 4.665, 5.423], [0.458, 9.588, 6.104], [9.28, 10.611, 8.695], [1.311, 10.61, 9.131], [8.011, 10.235, 5.456], [2.512, 8.051, 7.547], [5.383, 9.89, 1.588], [9.844, 2.494, 0.753], [6.563, 9.441, 7.871], [10.27, 2.392, 8.916], [4.38, 1.667, 1.336], [9.222, 7.373, 0.74], [3.004, 6.02, 2.151], [5.063, 3.634, 7.116], [0.961, 5.401, 7.13], [2.778, 0.568, 6.564]], "Sn": [[1.007, 10.143, 2.4], [8.083, 8.987, 8.987], [9.656, 9.249, 4.718], [1.547, 7.054, 3.004], [6.064, 10.104, 6.002], [6.189, 6.031, 0.081], [4.565, 3.623, 9.138], [10.338, 6.416, 10.13]], "Zn": [[8.297, 1.96, 1.72], [3.996, 8.741, 0.878], [5.684, 3.213, 1.563], [8.88, 5.94, 2.076], [4.158, 0.629, 3.19]]}}, "run_times": ["r²SCAN response to a field in our DFT code, 4 runs (99 to 102 atoms): 27 to 32 s each on one H100."]}